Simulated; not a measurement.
{"material": "amorphous Si₈₀Al₂₀ oxynitride with 73% N", "family": "silicate glasses and oxynitrides", "design": {"base": "Si", "second": "Al", "second_percent": 20, "third": null, "third_percent": 0, "fourth": null, "fourth_percent": 0, "nitrogen": 73}, "nominal_atomic_percent": {"Al": 8.36, "N": 42.48, "O": 15.71, "Si": 33.45}, "method": "One cell of this glass, which learned potentials quenched from the melt and DFT then relaxed. One cell's values scatter about the glass's. Springs kept the hot anions from pairing. So fast a quench leaves more disorder than a real glass has, and the composition may really crystallise or unmix. VASP then calculated the cells in r²SCAN+rVV10 at one k-point, without spin. A cell counts as relaxed if no force is over 0.15 eV/Å. A learned potential proposes how the ions follow a strain or a field, and directions in which it slides are pinned. That can leave one cell's modulus a fifth too high. The moduli are Voigt's averages, an upper bound. Neighbours are counted within 1.32 times the cation's usual distance to its three nearest anions, and their means are over the cations. The mean bond length averages each kind of bond's median. The formation energy is from the elements' crystals and molecules, whose runs had their own cutoff and k-meshes, with no correction. The electrons' responses are plain r²SCAN's. The spectrum is of independent electrons on a finer mesh, with the empty bands raised by HSE06's shift. Tauc's line is fitted where α is 30,000 to 200,000 per cm, and no gap is given where it ends well below the cells' lowest transitions. The index is at 633 nm, from ε∞ in a finite field, with that spectrum's dispersion.", "check_against_measurements": {"summary": "Against measurements on dense films and bulk glasses of oxides and oxynitrides, this method's mean error, and its root-mean-square error in a change, were: density 1% low and 5% (45 cases); Young's modulus 18% low and 21% (29 cases); index 1% high and 3% (34 cases); dielectric constant κ 3% low and 37% (76 cases); Tauc gap 13% low and 23% (31 cases, and 1 with no value). Over amorphous materials of all sorts, they were 1% high and 2% for 50 bond lengths, and 1% high and 13% for 53 coordination numbers. No formation energy or thermal conductivity was compared.", "properties": {"density": {"bar": "met", "least_change_taken_as_resolved": "12%"}, "Young's modulus": {"bar": "missed, with an error in a change of 21% (23% among films), against a bar of 11% and 64% for predicting no change", "least_change_taken_as_resolved": "26%"}, "refractive index": {"bar": "missed, with an error in a change of 4.1% among films, against a bar of 3.5% and 19% for predicting no change", "least_change_taken_as_resolved": "7%"}, "dielectric constant κ": {"bar": "missed, with an error in a change of 37% (45% among films), against a bar of 15% and 90% for predicting no change", "least_change_taken_as_resolved": "45%"}, "Tauc gap": {"bar": "missed, with an error in a change of 23%, against a bar of 9% and 39% for predicting no change", "least_change_taken_as_resolved": "26%"}, "mean bond length": {"bar": "missed, with an error in a change of 2.7% among films, against a bar of 2% and 22% for predicting no change", "least_change_taken_as_resolved": "4%"}, "mean coordination number": {"bar": "missed, with an error in a change of 13% (15% among films), against a bar of 10% and 69% for predicting no change", "least_change_taken_as_resolved": "17%"}}}, "atoms_in_the_cell": {"Al": 8, "N": 42, "O": 15, "Si": 33}, "density_g_per_cm3": 3.078, "youngs_modulus_gpa": 244.423, "mean_coordination": 4.073, "mean_bond_length_angstrom": 1.746, "formation_energy_ev_per_atom": -1.581, "static_dielectric_constant": 8.33, "refractive_index": 1.948, "tauc_gap_ev": 4.846, "bulk_modulus_gpa": 160.452, "shear_modulus_gpa": 98.075, "electronic_dielectric_constant": 3.7, "hse06_gap_between_levels_at_gamma_ev": 3.963, "failures": [], "structure_from_the_learned_potential": {"cubic_cell_side_angstrom": 10.226, "positions_angstrom": {"Al": [[4.322, 7.304, 8.41], [0.954, 3.107, 8.633], [1.55, 9.16, 4.335], [7.82, 6.113, 1.63], [9.257, 10.031, 4.673], [6.861, 0.572, 3.279], [9.259, 4.924, 9.873], [2.856, 7.094, 5.822]], "N": [[6.593, 4.419, 5.451], [0.964, 6.107, 3.61], [4.465, 3.038, 0.942], [0.224, 6.14, 9.155], [4.074, 8.676, 2.073], [9.751, 5.746, 1.288], [4.696, 8.534, 9.674], [4.314, 4.142, 3.543], [2.047, 10.083, 5.914], [8.322, 6.972, 3.242], [8.224, 0.443, 9.178], [0.05, 1.42, 4.14], [5.218, 6.678, 3.78], [4.496, 6.178, 1.099], [6.481, 1.727, 7.157], [2.636, 2.19, 2.477], [1.36, 7.166, 6.864], [0.658, 10.164, 8.62], [3.972, 5.63, 5.856], [8.811, 8.098, 7.732], [10.075, 1.005, 0.827], [6.151, 9.163, 3.776], [7.527, 5.29, 0.013], [1.266, 4.431, 7.458], [1.989, 2.309, 9.808], [1.945, 3.408, 4.896], [5.77, 2.061, 3.243], [6.521, 9.478, 7.333], [3.064, 6.081, 8.9], [10.127, 8.365, 4.918], [2.135, 4.694, 1.135], [1.912, 7.361, 0.842], [9.337, 3.43, 5.833], [2.674, 10.124, 0.356], [8.464, 9.776, 2.735], [5.459, 0.972, 9.624], [1.15, 9.377, 2.534], [9.202, 6.167, 5.703], [5.717, 3.809, 8.639], [7.675, 0.903, 4.927], [9.67, 8.586, 0.321], [6.739, 7.732, 1.402]], "O": [[6.128, 6.736, 8.32], [6.511, 4.801, 2.526], [3.179, 8.26, 4.45], [3.917, 8.188, 6.886], [0.98, 2.07, 7.14], [8.098, 3.133, 3.549], [7.928, 4.943, 7.685], [9.537, 3.126, 9.452], [4.317, 3.064, 6.151], [6.579, 7.138, 5.995], [0.374, 3.555, 2.645], [9.591, 0.155, 6.408], [3.554, 0.242, 8.05], [4.774, 0.238, 5.618], [7.32, 2.463, 0.428]], "Si": [[7.114, 7.881, 7.359], [1.523, 5.98, 8.093], [5.141, 7.844, 0.939], [3.517, 4.111, 5.135], [3.587, 9.836, 6.57], [8.34, 4.801, 6.117], [0.822, 3.472, 6.17], [9.863, 9.728, 1.694], [9.749, 6.79, 4.126], [0.794, 5.104, 2.284], [1.265, 2.504, 3.514], [5.721, 2.629, 10.066], [4.959, 5.491, 2.594], [6.381, 0.425, 6.016], [1.313, 0.755, 10.029], [2.444, 8.857, 1.504], [8.878, 2.252, 4.682], [6.54, 3.572, 3.682], [2.686, 3.077, 0.906], [4.304, 2.621, 2.623], [2.922, 6.033, 0.393], [7.409, 8.326, 2.843], [9.365, 9.33, 8.966], [6.752, 5.2, 8.828], [4.076, 10.114, 9.564], [8.755, 1.767, 10.168], [6.687, 0.56, 8.459], [0.824, 0.419, 6.973], [4.668, 8.311, 3.601], [5.594, 6.014, 5.318], [9.951, 7.499, 6.494], [5.692, 3.194, 7.0], [0.28, 7.067, 0.359]]}}, "structure_relaxed_by_dft": {"cubic_cell_side_angstrom": 10.207, "positions_angstrom": {"Al": [[4.316, 7.296, 8.384], [0.961, 3.118, 8.607], [1.546, 9.141, 4.327], [7.797, 6.082, 1.63], [9.23, 10.016, 4.665], [6.853, 0.565, 3.286], [9.228, 4.914, 9.844], [2.857, 7.086, 5.81]], "N": [[6.585, 4.424, 5.423], [0.964, 6.092, 3.602], [4.459, 3.042, 0.953], [0.224, 6.121, 9.132], [4.069, 8.661, 2.068], [9.724, 5.723, 1.282], [4.692, 8.522, 9.648], [4.335, 4.121, 3.555], [2.041, 10.072, 5.891], [8.309, 6.95, 3.225], [8.214, 0.442, 9.165], [0.039, 1.421, 4.127], [5.191, 6.656, 3.774], [4.488, 6.165, 1.086], [6.463, 1.715, 7.154], [2.633, 2.177, 2.473], [1.361, 7.165, 6.85], [0.662, 10.143, 8.601], [3.961, 5.612, 5.855], [8.798, 8.075, 7.73], [10.06, 1.008, 0.822], [6.15, 9.133, 3.775], [7.507, 5.272, 0.013], [1.286, 4.433, 7.424], [2.0, 2.313, 9.775], [1.94, 3.398, 4.881], [5.767, 2.047, 3.237], [6.51, 9.45, 7.324], [3.062, 6.07, 8.876], [10.098, 8.353, 4.904], [2.135, 4.684, 1.146], [1.905, 7.343, 0.83], [9.305, 3.427, 5.825], [2.672, 10.106, 0.355], [8.451, 9.756, 2.737], [5.443, 0.972, 9.616], [1.152, 9.352, 2.531], [9.181, 6.159, 5.692], [5.68, 3.803, 8.632], [7.663, 0.918, 4.926], [9.658, 8.573, 0.325], [6.731, 7.711, 1.39]], "O": [[6.11, 6.718, 8.308], [6.495, 4.798, 2.507], [3.172, 8.249, 4.441], [3.919, 8.181, 6.866], [0.968, 2.071, 7.12], [8.072, 3.146, 3.539], [7.902, 4.942, 7.671], [9.523, 3.124, 9.424], [4.306, 3.039, 6.138], [6.563, 7.12, 5.983], [0.371, 3.544, 2.637], [9.565, 0.14, 6.399], [3.538, 0.252, 8.033], [4.77, 0.242, 5.605], [7.31, 2.453, 0.427]], "Si": [[7.104, 7.855, 7.349], [1.524, 5.977, 8.072], [5.131, 7.834, 0.931], [3.505, 4.096, 5.136], [3.577, 9.828, 6.552], [8.312, 4.797, 6.1], [0.811, 3.475, 6.151], [9.854, 9.71, 1.695], [9.73, 6.778, 4.115], [0.789, 5.091, 2.275], [1.259, 2.491, 3.505], [5.708, 2.626, 10.06], [4.939, 5.478, 2.581], [6.376, 0.42, 6.01], [1.318, 0.761, 10.003], [2.439, 8.836, 1.497], [8.853, 2.261, 4.665], [6.507, 3.577, 3.682], [2.681, 3.068, 0.906], [4.3, 2.604, 2.627], [2.917, 6.016, 0.386], [7.403, 8.307, 2.826], [9.353, 9.313, 8.95], [6.726, 5.181, 8.816], [4.067, 10.1, 9.545], [8.746, 1.765, 10.149], [6.672, 0.551, 8.456], [0.819, 0.419, 6.958], [4.664, 8.291, 3.593], [5.582, 5.995, 5.306], [9.932, 7.491, 6.482], [5.655, 3.162, 7.018], [0.273, 7.049, 0.36]]}}, "run_times": ["melt and quench on the learned potential PET-MAD-S 1.6 (with VASP's single points, to correct its pressure), 6 runs (98 to 103 atoms): 2,912 to 7,183 s each on 4 vCPUs (AMD EPYC, Intel Xeon).", "r²SCAN+rVV10 relaxation in VASP, 6 runs (98 to 103 atoms): 190 to 363 s each on 16 vCPUs (AMD EPYC, Intel Xeon).", "r²SCAN response to a field in VASP, 4 runs (98 to 103 atoms): 586 to 820 s each on 16 vCPUs (AMD EPYC, Intel Xeon).", "r²SCAN+rVV10 force constants in VASP, 4 runs (98 to 103 atoms): 353 to 515 s each on 16 vCPUs (AMD EPYC, Intel Xeon).", "r²SCAN+rVV10 elastic constants in VASP, 6 runs (98 to 103 atoms): 376 to 889 s each on 16 vCPUs (AMD EPYC).", "HSE06 levels in VASP, 4 runs (98 to 103 atoms): 113 to 161 s each on 16 vCPUs (AMD EPYC).", "r²SCAN optical spectrum in VASP, 4 runs (98 to 103 atoms): 406 to 775 s each on 16 vCPUs (AMD EPYC, Intel Xeon)."]}